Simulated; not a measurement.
{"formula": "PdSe2", "space_group": "Pbca", "property": "an insulator's gap by self-consistent GW, with excitons in the screening", "method": {"name": "QSGW with the vertex, starting from the crystal as relaxed in r²SCAN", "program": "VASP 6.6.1; our DFT code", "as_run": ["QSGW with the vertex, by VASP on top of our DFT code's G₀W₀, on the structure that r²SCAN relaxed in our DFT code, without spin–orbit coupling or phonons. Starting from HSE06, the levels and orbitals are iterated in both G and the screening, first plainly and then with the attraction between electrons and holes in the screening."], "by_quantity": ["band gap, least direct gap: QSGW with the vertex"], "in_general": "Quasiparticle self-consistent GW, with a vertex that adds the attraction between electrons and holes to its screening, and so removes most of plain QSGW's excess. A like method missed measured gaps by 0.3 eV on average over 101 crystals (Großmann and colleagues, 2025). Spin–orbit coupling and phonons, which both narrow gaps, are left out. Our DFT code calculates the first step and VASP the further cycles. Our own scripts extrapolate the first step in plane waves and k-points, add the cycles' change, corrected for their coarse mesh, and interpolate onto denser bands.", "caveats": ["The vertex's step is from 4 k-points, with 44 filled bands and 56 empty ones. The numerical error is about ±0.15 eV, its largest part from the vertex's bands and cycles."]}, "notes": ["QSGW with the vertex, by VASP on top of our DFT code's G₀W₀, on the structure that r²SCAN relaxed in our DFT code, without spin–orbit coupling or phonons. Starting from HSE06, the levels and orbitals are iterated in both G and the screening, first plainly and then with the attraction between electrons and holes in the screening.", "The attraction between electrons and holes makes the electrons screen more strongly, and that is what narrows the gap."], "values": {"band_gap_by_QSGW_with_the_vertex_in_eV": 0.96, "least_direct_gap_by_QSGW_with_the_vertex_in_eV": 1.48}, "structure": {"cell": {"a": 5.763, "b": 5.905, "c": 8.142}, "sites": [["Pd", "4a", 0, 0, 0], ["Se", "8c", 0.1113, 0.119, 0.4111]], "relaxed_in": "r²SCAN", "starting_structure": "a measured one from the Crystallography Open Database"}, "notes_on_the_results": {"notes": ["Band gap by QSGW with the vertex: 0.96 eV, indirect, from Γ to a point near k = (0.32, 0.41, 0). The least direct gap is 1.48 eV, at a point near k = (0.29, 0, 0). Here k is in the reciprocal axes of the conventional cell.", "Between the two edge states HSE06 gives a gap of 1.00 eV, one step of GW from it gives 1.18, QSGW gives 1.13 and QSGW with the vertex gives 0.96."], "on_the_method": {"uncertainty_of_the_calculation": {"band gap": "0.15 eV"}}}, "run_times": {"this_calculation": ["Our DFT code, G₀W₀@HSE06 quasiparticle energies with their ground state, 2 runs (12 atoms, 729 bands, 100 eV screening cutoff): 9.7 min (2 k-points) and 2.0 h (8 k-points) on 4 vCPUs (AMD EPYC).", "Our DFT code, G₀W₀@HSE06 quasiparticle energies with their ground state, 4 runs (12 atoms): from 2.6 min (2 k-points, 777 bands, 105 eV screening cutoff) to 59 min (2 k-points, 2,738 bands, 260 eV screening cutoff) on 16 vCPUs, summing to 95 min.", "Our DFT code, r²SCAN single point with band energies (12 atoms, 90 k-points, bands at 8 k-points): 12 s on 4 vCPUs (AMD EPYC)."]}}